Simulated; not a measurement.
{"formula": "Cs3Cu3P2", "space_group": "R-3m", "property": "orbital make-up of the electronic states", "method": {"name": "r²SCAN+rVV10, with Löwdin's projections of the states", "program": "our DFT code", "known_error": "In our tests on 61 crystals, our DFT code and VASP agreed within 0.05 eV on a centre and 1 point on a share nine times in ten, but another choice of orbitals often changes a share by 10 to 60% of itself, and typically moves a centre by 0.1 eV, or by 0.3 for an early metal's d and 0.7 for a metal's p."}, "notes": ["Our DFT code projects the states on free atoms' orbitals, made orthogonal by Löwdin's method, and our own script averages over energy, so counts and shares are approximate.", "A shell's centre is the mean energy of the middle 80% of its filled states, over all its element's atoms, and its marks are the means around their 10% and 90% points. Its count includes its share of the bonds, so a formally empty shell has one too.", "Energies are from the valence-band top, and states are counted down to −12 eV, or −17 for Cs 5p and P 3p. A shell may have gaps between its marks, so its centre is a mean and needn't be a level. Weight in a distant band can pull a mark far out, and the centre too.", "The shares of the highest filled and the lowest empty state are means over any states that are degenerate with them. Those within 0.3 eV can differ, since a flatter band nearby can outweigh that state.", "The empty d shell of Cs isn't projected on, so the other atoms' shares take in part of that weight.", "These states are calculated without spin–orbit coupling, which would split Cs 5p.", "The remaining notes are on the crystal's structure and ground state.", "The gap in r²SCAN+rVV10 is typically 20 to 30% too narrow, by our tests."], "caution": "Some of these results are doubtful; see the notes after them.", "structure": {"cell": {"a": 6.149, "c": 20.459}, "sites": [["Cs", "3a", 0, 0, 0], ["Cs", "6c", 0, 0, 0.4082], ["Cu", "9d", 0.5, 0, 0.5], ["P", "6c", 0, 0, 0.2322]], "relaxed_in": "r²SCAN+rVV10", "starting_structure": "a calculated one, made by putting other elements into a structure from the Materials Project or the Crystallography Open Database and relaxing it with the learned potential PET-OMat"}, "values": {"filled_shells": {"Cs 5p": {"electrons_per_atom": 6.0, "centre_eV": -9.53, "lower_mark_eV": -10.5, "upper_mark_eV": -8.8}, "Cu 3d": {"electrons_per_atom": 9.8, "centre_eV": -2.01, "lower_mark_eV": -3.1, "upper_mark_eV": -1.1}, "P 3p": {"electrons_per_atom": 4.5, "centre_eV": -2.02, "lower_mark_eV": -3.9, "upper_mark_eV": -0.3}}, "shares_within_0.3_eV_of_the_valence_band_top_percent": {"P 3p": 59, "Cu 3d": 32, "the rest": 9}, "shares_within_0.3_eV_of_the_conduction_band_bottom_percent": {"P 3p": 1, "Cu 3d": 1, "the rest": 98}, "shares_of_the_highest_filled_state_percent": {"P 3p": 67, "Cu 3d": 28, "the rest": 5}, "shares_of_the_lowest_empty_state_percent": {"the rest": 100}}, "ground_state": {"method": "r²SCAN+rVV10", "program": "our DFT code", "energy_above_hull_meV_per_atom": 0, "magnetic_order": "none"}, "notes_on_the_results": {"notes": ["The highest energy at which Cs 5p holds most of the states is −8.64 eV, and the next band begins 4.50 eV above that.", "The rest of the states lies in shells that aren't named, such as most elements' outer s, or in no orbital, as between the atoms. At the conduction-band bottom it is so large that the named shells are a poor description. Most metals' empty p shells aren't projected on, so their neighbours' counts and shares take in part of that weight."]}, "run_times": {"this_property": ["Our DFT code, r²SCAN+rVV10 single point with density of states (8 atoms, 5×5×5 k-mesh, 11×11×11 k-mesh for the density of states): 12 s on 16 vCPUs (AMD EPYC)."]}}